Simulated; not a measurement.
{"formula": "MgFeGeO4", "space_group": "Imma", "property": "electronic permittivity and Born charges", "method": {"name": "HSE06 perturbation theory, with the ions held, on the structure from r²SCAN+U (U = 2.5 eV on Fe), in its magnetic order", "program": "dft", "known_error": "In our tests of HSE06 on 15 magnetic insulators, beside four in which it gave no value or didn't finish, the electronic permittivity was typically 6% from the measured one, and no crystal's mean error was much over 10%, except in two compounds of Eu, whose values were 20 and 51% too high."}, "notes": ["The indices and the reflectance, at normal incidence, hold well below the gap and above the vibrations, and the polarisability is by Clausius and Mossotti's relation. A single permittivity is a mean over directions, and the single index and the reflectance follow from the mean electronic permittivity. The principal indices are listed lowest first, and the birefringence is their spread.", "Tensors have x along a and y in the plane of a and b, and a Born tensor is that of the atom at its site's listed position, with a row for each direction of the field. An element's sites are numbered in the structure's order.", "The structure's stability wasn't tested in HSE06.", "The remaining notes are on the crystal's structure and ground state.", "In our tests on oxides, the gap in r²SCAN with a U missed measured ones by 0.5 eV on average, and was about as often too wide as too narrow.", "r²SCAN+U can choose the wrong magnetic order, or give one to a crystal that really has none."], "values": {"electronic_permittivity": 3.62, "refractive_index": 1.9, "principal_refractive_indices": [1.891, 1.901, 1.919], "birefringence": 0.027, "reflectance_below_the_gap": 0.097, "electronic_polarisability_Å3_per_formula_unit": 8.1, "electronic_permittivity_tensor": [[3.58, 0, 0], [0, 3.68, 0], [0, 0, 3.61]], "born_charges_e": [{"site": "Mg", "mean": 2.24, "tensor": [[2.39, 0, 0], [0, 2.04, -0.07], [0, 0, 2.31]]}, {"site": "Fe", "mean": 2.26, "tensor": [[2.15, 0, -0.34], [0, 2.47, 0], [-0.39, 0, 2.15]]}, {"site": "Ge", "mean": 3.36, "tensor": [[3.14, 0, 0], [0, 3.58, 0], [0, 0, 3.38]]}, {"site": "O1", "mean": -2.01, "tensor": [[-1.77, 0, 0], [0, -2.44, 0.43], [0, 0.38, -1.81]]}, {"site": "O2", "mean": -1.93, "tensor": [[-2.07, 0, 0.38], [0, -1.6, 0], [0.44, 0, -2.11]]}]}, "structure": {"cell": {"a": 5.823, "b": 5.966, "c": 8.368}, "sites": [["Mg", "4a", 0, 0, 0], ["Fe", "4c", 0.25, 0.25, 0.25], ["Ge", "4e", 0, 0.25, 0.6248], ["O", "8h", 0, 0.0079, 0.7492], ["O", "8i", 0.2498, 0.25, 0.9971]], "relaxed_in": "r²SCAN+U (U = 2.5 eV on Fe)", "starting_structure": "a calculated one from the Alexandria database"}, "ground_state": {"method": "r²SCAN+U", "program": "dft", "energy_above_hull_meV_per_atom": 0, "magnetic_order": "antiferromagnetic"}, "run_times": {"this_property": ["HSE06 single point (28 atoms, 3×3×3 k-mesh, spin-polarised): 7.9 min on 16 vCPUs (Intel Xeon).", "HSE06 DFPT permittivity and Born charges with their ground state (28 atoms, 3×3×3 k-mesh, further k-points of its own for the field's response, spin-polarised): 7.0 min on 32 vCPUs (Intel Xeon).", "Together these used 5.8 vCPU-hours."]}}